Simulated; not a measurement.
{"formula": "SiC", "space_group": "R3m", "property": "Seebeck coefficient against doping and temperature", "of": {"carriers": "holes"}, "method": {"name": "Boltzmann equation at a constant relaxation time, on r²SCAN's bands with spin–orbit coupling", "program": "Our DFT code and BoltzTraP2 26.3.1", "known_error": "In our only tests with gaps over 1 eV in r²SCAN, on three oxides and TiCoSb, whose gaps reach 2.2 eV, it fell short of all 14 measured coefficients, typically by a third. Our checks add no k-points between the lines that a note describes, so a value can occasionally be off by several times what they show, above all where many bands cross near an edge, as in a supercell."}, "notes": ["Each mass is that of one parabolic band with as many holes and the same conductivity or Seebeck coefficient.", "The values without an axis are for grains of all orientations side by side.", "While one sign of carrier conducts, the coefficient depends on how the relaxation time changes with energy, and not on its length. The second set of values has scattering in proportion to the density of states, which in doped crystals missed measurements by more, nearly always falling short, and sometimes had the wrong sign.", "Doping only moves the Fermi level in the static crystal's bands, which is crude at 10²¹ per cm³. Phonon drag and polarons are left out, and whether the crystal can be so doped or so heated isn't calculated.", "The remaining notes are on the crystal's structure and ground state.", "The gap in r²SCAN is typically 20 to 30% too narrow, by our tests."], "caution": "Some of these results are doubtful; see the notes after them.", "values": {"net_doping_per_cm3": [1e+18, 1e+19, 1e+20, 1e+21], "seebeck_coefficient_microvolt_per_K": {"300 K": [606, 409, 217, 68], "600 K": [695, 496, 300, 126], "900 K": [748, 550, 353, 168]}, "seebeck_coefficient_with_scattering_by_density_of_states_microvolt_per_K": {"300 K": [556, 359, 172, 44], "600 K": [647, 449, 255, 93], "900 K": [701, 503, 307, 131]}, "seebeck_coefficient_by_axis_microvolt_per_K": {"a": {"300 K": [606, 408, 216, 71], "600 K": [696, 498, 302, 129], "900 K": [751, 553, 356, 172]}, "c": {"300 K": [608, 410, 218, 60], "600 K": [690, 492, 296, 118], "900 K": [740, 542, 345, 160]}}, "conductivity_over_relaxation_time_1e18_per_ohm_m_s": {"300 K": [0.022, 0.22, 2.3, 21], "600 K": [0.022, 0.22, 2.2, 21], "900 K": [0.021, 0.21, 2.1, 21]}, "conductivity_over_relaxation_time_by_axis_1e18_per_ohm_m_s": {"a": {"300 K": [0.024, 0.24, 2.4, 23], "600 K": [0.023, 0.23, 2.3, 23], "900 K": [0.023, 0.23, 2.3, 23]}, "c": {"300 K": [0.019, 0.19, 2.0, 18], "600 K": [0.019, 0.19, 1.9, 17], "900 K": [0.018, 0.18, 1.8, 17]}}, "fermi_level_below_the_valence_band_top_eV": {"300 K": [-0.11, -0.05, 0.02, 0.15], "600 K": [-0.28, -0.16, -0.04, 0.14], "900 K": [-0.48, -0.3, -0.11, 0.11]}, "conductivity_mass_in_electron_masses": {"300 K": [1.3, 1.3, 1.2, 1.3], "600 K": [1.3, 1.3, 1.3, 1.3], "900 K": [1.3, 1.3, 1.3, 1.4]}, "seebeck_mass_in_electron_masses": {"300 K": [2.4, 2.4, 2.4, 2.3], "600 K": [2.4, 2.4, 2.4, 2.4], "900 K": [2.4, 2.4, 2.4, 2.4]}, "highest_power_factor_over_relaxation_time_1e10_W_per_m_K2_s": {"300 K": 12, "600 K": 33, "900 K": 59}, "doping_at_that_power_factor_per_cm3": {"300 K": 3e+20, "600 K": 9e+20, "900 K": 1e+21}, "seebeck_coefficient_at_that_power_factor_microvolt_per_K": {"300 K": 134, "600 K": 133, "900 K": 168}, "gap_of_these_bands_eV": 2.21}, "structure": {"cell": {"a": 3.079, "c": 52.864}, "sites": [["Si", "3a", 0, 0, 0], ["Si", "3a", 0, 0, 0.0953], ["Si", "3a", 0, 0, 0.2381], ["Si", "3a", 0, 0, 0.381], ["Si", "3a", 0, 0, 0.5238], ["Si", "3a", 0, 0, 0.6191], ["Si", "3a", 0, 0, 0.8095], ["C", "3a", 0, 0, 0.0357], ["C", "3a", 0, 0, 0.131], ["C", "3a", 0, 0, 0.2739], ["C", "3a", 0, 0, 0.4168], ["C", "3a", 0, 0, 0.5595], ["C", "3a", 0, 0, 0.6548], ["C", "3a", 0, 0, 0.8453]], "relaxed_in": "r²SCAN", "starting_structure": "a calculated one from the Materials Project"}, "ground_state": {"method": "r²SCAN", "program": "our DFT code", "energy_above_hull_meV_per_atom": 0, "magnetic_order": "none"}, "notes_on_the_results": {"notes": ["The bands have a gap of 2.21 eV, against a gap of 2.21 eV without spin–orbit coupling.", "The sums count the calculated bands' states within 1.2 eV of the band edges, with BoltzTraP2's limit on the Fermi function's argument (fd._FD_XMAX) set to 60. For the second set, our script finds the mean squared velocity at each energy in bins of 0.005 meV, on up to eight randomly shifted k-meshes.", "BoltzTraP2 interpolated the bands from 1,378 k-points that symmetry leaves distinct, and misses further points near the edges by about 1 meV. The crystal's lattice planes lie up to 17.6 Å apart, so each k-point near a band edge was put on a line of 16 across the zone, at right angles to those planes. As a check, the sums were repeated with lines of half as many, and with a Fourier series that is smoother from one line to the next, each time with other random shifts. That changes the given tables of Seebeck coefficients and conductivities by 4% or less, with a coefficient's size taken as at least 86 μV/K and at most 500.", "The highest power factor is sought among the dopings of 10¹⁷ to 10²¹ per cm³ that give the coefficient the carriers' own sign, and leave the Fermi level within 0.5 eV of the gap. At 900 K it is still rising at one of those limits.", "The remaining notes are on the crystal's structure and ground state.", "Another structure of this formula is level with the crystal within the error of its estimate. The estimate rests on a stored DFT result in VASP's r²SCAN, shifted by a fit to the scale of our DFT code's r²SCAN. Only the shift depends on a structure that a learned potential relaxed."]}, "run_times": {"this_property": ["Our DFT code, r²SCAN+SOC single point with band energies, 8 runs (14 atoms, 64 k-points): from 13 s (bands at 40 k-points) to 84 s (bands at 230 k-points) on 16 vCPUs, summing to 6.0 min.", "BoltzTraP2, band interpolation and Boltzmann transport, 3 runs (14 atoms, 36 bands): from 82 s (706 irreducible k-points) to 3.5 min (1,378 irreducible k-points) on 4 vCPUs (AMD EPYC), summing to 7.9 min.", "Together these used 2.1 vCPU-hours."]}}